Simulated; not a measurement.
{"formula": "Mg2Co3Ni", "space_group": "R-3m", "property": "magnetocrystalline anisotropy and orbital moments", "method": {"name": "r²SCAN with spin–orbit coupling, in the projected form, by second variation, summed by tetrahedra, without the spins' canting", "program": "dft", "known_error": "On 20 ferromagnetic metals in our tests, given their measured structures and orders, it had the measured easy direction for 16 and the anisotropy constant within a factor of two for 10, but another order can reverse its sign. r²SCAN has no unique form for spins that can tilt. On 60 random magnets with small cells, in the DFT code but with smearing, older PAW data and coarser k-meshes, the spin–orbit part in its multicollinear form, which we trust less, differed from the projected form's by a median of 21%, and had the other sign for 6."}, "notes": ["The anisotropy field is 2K/M, the magnetic hardness is √(K/μ₀M²), and the bound on the energy product is for a coercivity as large as that field.", "The anisotropy is for 0 K, and includes the dipolar energy. We haven't tested the orbital moments against measurements.", "The remaining notes are on the crystal's structure and ground state.", "r²SCAN puts the magnetic metals Cr, Fe and Co too low in energy beside many of their compounds, so one that has been made can seem unstable, most of all where that element is among its competing phases.", "r²SCAN can give a metal moments that are too large, or that the real one lacks, and can choose the wrong order."], "structure": {"cell": {"a": 4.748, "c": 12.18}, "sites": [["Mg", "6c", 0, 0, 0.3741], ["Co", "9d", 0.5, 0, 0.5], ["Ni", "3a", 0, 0, 0]], "relaxed_in": "r²SCAN", "starting_structure": "a calculated one from the Alexandria database"}, "values": {"anisotropy_constant_MJ_per_m3": 1.89, "anisotropy_energy_meV_per_magnetic_atom": 0.23, "easy_axis": "c", "direction_is_clear_of_the_k_point_error": true, "anisotropy_field_T": 6.2, "magnetic_hardness_parameter": 2.0, "bound_on_the_energy_product_kJ_per_m3": 118, "spin_magnetisation_T": 0.77, "orbital_moments_μB": {"spins along c": {"Co": 0.09, "Ni": 0.043}, "spins along a": {"Co": 0.076, "Ni": 0.047}}}, "ground_state": {"method": "r²SCAN", "program": "dft", "energy_above_hull_meV_per_atom": 50, "magnetic_order": "ferromagnetic"}, "notes_on_the_results": {"notes": ["Spin–orbit coupling is added to the collinear state by second variation. In r²SCAN the spin moments within atomic spheres are Mg −0.09, Co 1.82, Ni 0.56 μB. The magnetic atoms are taken to be those of Co and Ni.", "The easy axis is c. Spins at right angles to it, along a, cost 0.234 meV per magnetic atom more, so K = 1.89 MJ/m³, to within about 0.02 from the k-points and how they are summed.", "In meV per magnetic atom, the energy along a less that along c is made of +0.252 from spin–orbit coupling in second variation with smearing, +0.000 from removing the smearing and −0.018 from the dipolar fields between the atoms (without a sample's shape). Half the change in each element's spin–orbit energy is Mg +0.001, Co +0.211, Ni +0.036. That splits what two elements cause together equally between them, and would add up to the first part if second order were exact.", "Orbital moments are means over a site's atoms, projected on orthogonalised (Löwdin) atomic orbitals, in second variation, and positive where parallel to the atom's spin.", "The dipolar part is summed over the spin density of the run without spin–orbit coupling. It leaves out each atom's field on itself, taking an atom to be all the points that lie nearest to it.", "In its projected form, r²SCAN sees the spin density only along the direction that is being tested, so a tilt of the spins away from that direction has no exchange field. Symmetry lets the spins cant when they lie along some of these directions. The projected form leaves out the energy of that canting, which can exceed the whole anisotropy, and reverse its sign.", "The finest k-mesh has 4,096 points. The directions' energies are summed on it by tetrahedra, which have no smearing but converge more slowly with the k-mesh. The density, the spin and orbital moments and the elements' shares have a Gaussian smearing of 0.1 eV. The PAW data and the cutoff, of 561 eV, are the defaults of the DFT code."]}, "run_times": {"this_property": ["r²SCAN single point (6 atoms, 8×8×8 k-mesh, spin-polarised): 18 s on 4 vCPUs (Intel Xeon).", "NumPy and SciPy, dipolar sum over the spin density: 3 s on 4 vCPUs (Intel Xeon).", "r²SCAN single point with force-theorem magnetic anisotropy, continued from the converged state (6 atoms, 8×8×8 k-mesh, 16×16×16 k-mesh for the non-self-consistent bands, spin-polarised): 2.5 min on 4 vCPUs (Intel Xeon).", "Together these used 11 vCPU-minutes."]}}